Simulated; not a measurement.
{"formula": "Sc2NiPtGa4", "space_group": "Amm2", "property": "relaxed structure and formation energy", "method": {"name": "r²SCAN", "program": "dft", "known_error": "On alloys and other crystals with few anions or none in our tests, it missed measured formation enthalpies by 0.05 eV per atom and volumes by 1.5% on average. Its competing phases and elements may have used any of our builds. Put on one zero, their energies agreed within 0.13 meV per atom in nine of ten, but about one magnetic run in fifty ended in another state."}, "notes": ["A learned potential took the relaxation's first steps, and DFT finished it. No distortion of lower symmetry was looked for, except any that an order of spins or orbitals brings, so the crystal may be unstable against one.", "The values with spin–orbit coupling rest on a further run, with no atom moved. All the others leave it out.", "The hull is built from a list of measured and predicted phases of these elements, in the same method. Most of those were relaxed by a learned potential and then loosely by DFT, which in a few left the potential's cell as it was.", "In our tests the cohesive energies of 22 transition metals missed by 0.4 eV per atom on average, and a compound carries its elements' errors in proportion.", "The states at the Fermi level are averaged over about 0.1 eV.", "A label such as Sc1 counts that element's sites, in the structure's order.", "The formation energy is relative to hcp Sc (ferromagnetic in r²SCAN, unlike the real metal; the moments lower that metal by about 40 meV per Sc atom), ferromagnetic fcc Ni, fcc Pt and α-Ga.", "Our list of phases has no other structure of this formula, so none was compared."], "values": {"formation_energy_eV_per_atom": -0.809, "energy_above_hull_meV_per_atom": 11, "cohesive_energy_eV_per_atom": 4.53, "band_gap_eV": 0.0, "states_at_fermi_level_per_eV_per_atom": 0.36, "unenhanced_sommerfeld_coefficient_mJ_per_K2_per_mol_of_atoms": 0.84, "density_g_per_cm3": 8.01, "volume_Å3_per_atom": 16.14, "magnetic_order": "none", "formation_energy_with_spin_orbit_eV_per_atom": -0.806, "band_gap_with_spin_orbit_eV": 0.0, "states_at_fermi_level_with_spin_orbit_per_eV_per_atom": 0.36, "dimensions_of_bonding": 3, "is_polar": true, "nearest_neighbours_Å": {"Ni–Ga": 2.44, "Ga–Ga": 2.49, "Pt–Ga": 2.55, "Sc–Ni": 2.71, "Sc–Pt": 2.76}, "neighbours": {"Sc1": "3 Ni (1 at 2.71 and 2 at 2.95 Å), 10 Ga (4 at 2.84, 2 at 3.07 and 4 at 3.14 Å), 2 Pt at 3.47 Å and 2 Sc at 3.59 Å", "Sc2": "3 Pt (1 at 2.76 and 2 at 2.92 Å), 10 Ga (4 at 2.91, 2 at 3.06 and 4 at 3.24 Å), 2 Ni at 3.45 Å and 2 Sc at 3.59 Å", "Ni": "6 Ga (2 at 2.44 and 4 at 2.51 Å) and 3 Sc (1 at 2.71 and 2 at 2.95 Å)", "Pt": "6 Ga (2 at 2.55 and 4 at 2.57 Å) and 3 Sc (1 at 2.76 and 2 at 2.92 Å)", "Ga1": "2 Ga at 2.49 and 2.64 Å, 2 Ni at 2.51 Å, 1 Pt at 2.55 Å and 5 Sc (2 at 2.91, 1 at 3.07 and 2 at 3.14 Å) [2 more Ga at 3.12 Å]", "Ga2": "1 Ni at 2.44 Å, 2 Pt at 2.57 Å, 2 Ga at 2.64 and 2.74 Å and 5 Sc (2 at 2.84, 1 at 3.06 and 2 at 3.24 Å) [2 more Ga at 3.12 Å]"}, "shortest_distances_of_other_pairs_Å": {"Ni–Pt": 3.95}, "lowest_mixture_of_other_formulas": [{"formula": "ScNiGa2", "space_group": "Cmcm", "share_of_atoms": 0.5, "formation_energy_eV_per_atom": -0.686, "structure_is_from": "the Materials Project"}, {"formula": "ScPtGa2", "space_group": "Cmcm", "share_of_atoms": 0.5, "formation_energy_eV_per_atom": -0.954, "structure_is_by_analogy": true}], "energy_above_that_mixture_meV_per_atom": 11}, "structure": {"cell": {"a": 6.49, "b": 4.125, "c": 9.645}, "sites": [["Sc", "2a", 0, 0, 0], ["Sc", "2b", 0.5, 0, 0.1591], ["Ni", "2a", 0, 0, 0.2813], ["Pt", "2b", 0.5, 0, 0.8728], ["Ga", "4c", 0.1919, 0, 0.7094], ["Ga", "4c", 0.2887, 0, 0.4432]], "relaxed_in": "r²SCAN", "before_relaxation": {"source": "a calculated one from the Open Quantum Materials Database", "space_group": "Amm2", "cell": {"a": 6.571, "b": 4.143, "c": 9.723}, "sites": [["Sc", "2a", 0, 0, 0], ["Sc", "2b", 0.5, 0, 0.1564], ["Ni", "2a", 0, 0, 0.2811], ["Pt", "2b", 0.5, 0, 0.8709], ["Ga", "4c", 0.1929, 0, 0.7089], ["Ga", "4c", 0.2887, 0, 0.4424]]}}, "notes_on_the_results": {"notes": ["No lower state came from starting with parallel or opposed spins."]}, "run_times": {"relaxation_and_ground_state": ["The learned potential PET-OMat, first guess at the structure, which DFT may not use (8 atoms): 12 s on 4 vCPUs (AMD EPYC).", "r²SCAN single point, 8 runs (8 atoms): from 13 s (240 k-points, light settings) to 35 s (750 k-points) on 4 vCPUs (AMD EPYC), summing to 2.7 min.", "r²SCAN single point, 4 runs (16 atoms, spin-polarised, light settings): from 17 s (120 k-points) to 29 s (144 k-points) on 16 vCPUs (AMD EPYC), summing to 88 s.", "r²SCAN relaxation (8 atoms, 288 k-points, 5 steps): 13 s on 16 vCPUs (AMD EPYC).", "r²SCAN single point with band energies (8 atoms, 320 k-points, bands at 301 k-points): 17 s on 16 vCPUs (AMD EPYC).", "r²SCAN single point with density of states (8 atoms, 162 k-points, 1,296-point k-mesh for the density of states): 24 s on 4 vCPUs (AMD EPYC).", "r²SCAN+SOC single point with density of states (8 atoms, 162 k-points, 1,296-point k-mesh for the density of states): 36 s on 16 vCPUs (AMD EPYC).", "Together these used 54 vCPU-minutes."]}}